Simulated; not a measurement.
{"formula": "CdMn7O12", "space_group": "Im-3", "property": "orbital make-up of the electronic states", "method": {"name": "r²SCAN+U (U = 1.7 eV on Mn), with Löwdin's projections of the states", "program": "our DFT code", "known_error": "In our tests on eleven compounds of Cr to Ni, VASP's U, which acts on other orbitals than our DFT code's, gave the d states 1 to 9 points more of the valence edge, in one made the lowest empty state another band's, and moved the d states' centre up by up to 0.4 eV and the anion's p down by up to 0.6 in the five where those were compared, while another choice of orbitals often changes a share by 10 to 60% of itself."}, "notes": ["Our DFT code projects the states on free atoms' orbitals, made orthogonal by Löwdin's method, and our own script averages over energy, so counts and shares are approximate.", "A shell's centre is the mean energy of the middle 80% of its filled states, over all its element's atoms, and its marks are the means around their 10% and 90% points. Its count includes its share of the bonds, so a formally empty shell has one too.", "What a shell has below the lowest energy that is counted, as in the 2s bands of N, O and F, is left out, so its count can be short.", "In our tests against measurement (in arXiv:1505.05245 and arXiv:2007.11150), r²SCAN put the d states of Zn and Cd 1.6 to 3.2 eV too high.", "Energies are from the Fermi level, and states are counted down to −12 eV, or −17 for Cd 4d. A shell may have gaps between its marks, so its centre is a mean and needn't be a level. Weight in a distant band can pull a mark far out, and the centre too.", "The U lowers the filled states of the shell that it acts on and raises the empty ones, so these figures depend on its size.", "Densities of states are of both spins, and are converged to about 5%, except beside narrow peaks and in dips. Those at the Fermi level are averaged over about 0.1 eV, so beside a steep edge they take in its tail.", "The rest of the states lies in shells that aren't named, such as most elements' outer s, or in no orbital, as between the atoms. Most metals' empty p shells aren't projected on, so their neighbours' counts and shares take in part of that weight.", "The remaining notes are on the crystal's structure and ground state.", "r²SCAN+U can choose the wrong magnetic order, or give one to a crystal that really has none."], "caution": "The crystal's structure or ground state is in some doubt; see the notes after the results.", "structure": {"cell": {"a": 7.386}, "sites": [["Cd", "2a", 0, 0, 0], ["Mn", "6b", 0, 0.5, 0.5], ["Mn", "8c", 0.25, 0.25, 0.25], ["O", "24g", 0, 0.1786, 0.3097]], "relaxed_in": "r²SCAN+U (U = 1.7 eV on Mn)", "starting_structure": "a calculated one from the Materials Project"}, "values": {"filled_shells": {"Cd 4d": {"electrons_per_atom": 10.0, "centre_eV": -8.6, "lower_mark_eV": -8.7, "upper_mark_eV": -7.7}, "Mn 3d": {"electrons_per_atom": 4.9, "centre_eV": -4.69, "lower_mark_eV": -6.9, "upper_mark_eV": -2.1}, "O 2p": {"electrons_per_atom": 5.1, "centre_eV": -4.39, "lower_mark_eV": -6.9, "upper_mark_eV": -2.0}}, "states_at_the_fermi_level_per_eV_per_atom": 0.12, "mean_states_per_eV_per_atom_in_ranges_from_the_fermi_level": {"−1.5 to 0 eV": 0.11, "−0.3 to 0 eV": 0.14, "0 to 0.3 eV": 0.12, "0 to 1.5 eV": 0.17}, "shares_at_the_fermi_level_percent": {"Mn 3d": 53, "O 2p": 39, "the rest": 8}, "states_at_the_fermi_level_per_eV_per_atom_of_its_element": {"Cd 4d": 0.0, "Mn 3d": 0.18, "O 2p": 0.08}}, "ground_state": {"method": "r²SCAN+U", "program": "our DFT code", "energy_above_hull_meV_per_atom": 30, "magnetic_order": "ferromagnetic", "kind_of_order_is_decided_in_this_method": false}, "notes_on_the_results": {"notes": ["Within 1.5 eV of the Fermi level the density of states, per eV and atom and averaged over about 0.1 eV, is highest (0.33) at +1.45 eV. Unaveraged, it is under 0.002, as in a gap or a very light band, from about −1.32 to −0.97 eV.", "The remaining notes are on the crystal's structure and ground state.", "The crystal's relaxation began in space group R-3 with 20 atoms in the primitive cell, and ended within 0.03 Å of the higher symmetry of space group Im-3.", "The Mn ions lie on a symmetry axis and, by a rough count from the net moment, may have their d level partly filled, and no run started from a Jahn–Teller distortion that alternates from ion to ion. So r²SCAN+U could have missed a gap that needs such a distortion, or an order of the orbitals or charges.", "The electrons with a U may settle in several states, and this is the lowest that a search found in this cell.", "The ground state's Fermi level lies about 1.0 eV above a gap of about 0.4 eV, with 3 electrons between them for every 20 atoms.", "The crystal comes out as a metal with its U, which suits insulators: a U favours moments, and an order of charges or orbitals that would open a gap can be missed."]}, "run_times": {"this_property": ["Our DFT code, r²SCAN+U single point with density of states (20 atoms, 7×7×7 k-mesh, 13×13×13 k-mesh for the density of states, spin-polarised): 46 s on 16 vCPUs (AMD EPYC)."]}}